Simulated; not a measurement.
{"formula": "CdZn3O4", "space_group": "P3m1", "property": "lattice thermal conductivity", "of": {"temperature_K": 300}, "method": {"name": "the phonons' Boltzmann equation with three-phonon, four-phonon and isotope scattering, and wave-like tunnelling between branches, on forces from r²SCAN", "program": "The DFT code, phono3py 4.13 and FourPhonon 1.3, with our own scripts for the force constants", "known_error": "In our test of r²SCAN near 300 K on 44 crystals that are bonded in three dimensions, it lay typically 13% above single crystals' measured values and 50% above polycrystals', and one in ten was off by a factor of 2."}, "notes": ["Cd and Zn are ordered here on sites with like surroundings, over which a real sample may mix them at random. The conductivity is the ordered model's. Scattering by disorder is left out, so the disordered alloy's may be several times lower, above all where it mixes unlike masses.", "The conductivity is a mean over directions, for the perfect lattice as it is at 0 K, whether or not that survives to this temperature.", "The force constants were fitted to the forces in 170 randomly displaced supercells, with Born charges found by perturbation theory with r²SCAN.", "The strongest bonds set the cubic forces' share, which says little of a loosely held atom.", "The carriers' medians are weighted by the heat that each mode carries, and that of the free path needn't be the product of the other two. These medians follow whichever modes still carry the heat, so more scattering can raise them.", "The carriers' speed along a direction is only its part that way, and the figures that name no direction are of the mean.", "Branches are counted from the lowest at each wavevector.", "The phonons' mesh has 1,445 wavevectors, and a listed mode's share of the heat is that of all its equivalent wavevectors together. The modes nearest Γ also stand for the longer waves that the mesh misses, so their shares, and those of the lowest frequencies, depend on the mesh. The four-phonon rates are sampled at random, so the lifetime and share of a mode that is scattered mostly that way can be far off.", "Tunnelling between branches is in the conductivity, and is left out of the shares of the heat and of the medians.", "The grains' walls are taken to scatter every phonon. The values by axis within one grain have the bulk crystal's tunnelling.", "An element's sites are numbered in the order in which the structure lists them.", "Wavevectors q are in the reciprocal axes of the conventional cell.", "The remaining notes are on the crystal's structure and ground state.", "The gap of an oxide of Zn, Cd, In or tetravalent Sn in r²SCAN is often half the real one."], "caution": "The crystal's structure or ground state is in some doubt; see the notes after the results.", "values": {"conductivity_W_per_m_K": 13, "conductivity_by_axis_W_per_m_K": {"a": 16, "b": 16, "c": 7.3}, "isotopically_pure_conductivity_W_per_m_K": 14, "conductivity_in_100_nm_grains_W_per_m_K": 8.6, "conductivity_by_axis_within_one_100_nm_grain_W_per_m_K": {"a": 11, "b": 11, "c": 4.0}, "frequency_below_which_heat_is_carried_in_100_nm_grains_cm-1": {"50%": 92, "90%": 189}, "percent_of_heat_by_the_lowest_three_branches_in_100_nm_grains": 32, "lattice_thermal_diffusivity_mm2_per_s": 4.8, "isochoric_heat_capacity_MJ_per_m3_K": 2.64, "heat_carriers": {"median_free_path_nm": 31, "median_speed_km_per_s": 2.2, "median_lifetime_ps": 16, "percent_of_heat_capacity_that_carries_half_the_heat": 4.0}, "heat_carriers_along_the_best_direction": {"median_speed_km_per_s": 1.8, "median_lifetime_ps": 14, "percent_of_heat_capacity_that_carries_half_the_heat": 2.7}, "heat_carriers_along_the_worst_direction": {"median_speed_km_per_s": 2.1, "median_lifetime_ps": 27, "percent_of_heat_capacity_that_carries_half_the_heat": 0.32}, "frequency_below_which_heat_is_carried_cm-1": {"50%": 76, "90%": 166}, "percent_of_heat_by_frequency_cm-1": {"0 to 25": 7, "25 to 50": 23, "50 to 75": 19, "75 to 100": 18, "100 to 125": 13, "125 to 150": 8, "150 to 175": 4, "175 to 200": 3, "200 to 225": 2, "over 225": 3}, "percent_of_heat_by_branch": {"1": 11, "2": 16, "3": 15, "4": 13, "5": 8, "6": 8, "7 to 24": 29}, "modes_that_carry_the_most_heat": [{"branch": 3, "at": "q = (1/17, 0, 0)", "equivalent_wavevectors": 6, "frequency_cm-1": 36, "speed_km_per_s": 4.7, "lifetime_ps": 69, "percent_of_heat": 3.8}, {"branch": 3, "at": "q = (0, 0, 1/5)", "equivalent_wavevectors": 2, "frequency_cm-1": 38, "speed_km_per_s": 6.1, "lifetime_ps": 110, "percent_of_heat": 3.4}, {"branch": 1, "at": "q = (1/17, 0, 0)", "equivalent_wavevectors": 6, "frequency_cm-1": 16, "speed_km_per_s": 2.3, "lifetime_ps": 170, "percent_of_heat": 2.2}, {"branch": 6, "at": "q = (1/17, 1/17, 1/5)", "equivalent_wavevectors": 12, "frequency_cm-1": 76, "speed_km_per_s": 4.5, "lifetime_ps": 22, "percent_of_heat": 1.6}, {"branch": 2, "at": "q = (1/17, 0, 1/5)", "equivalent_wavevectors": 6, "frequency_cm-1": 24, "speed_km_per_s": 3.5, "lifetime_ps": 51, "percent_of_heat": 1.3}, {"branch": 2, "at": "q = (0, 1/17, 1/5)", "equivalent_wavevectors": 6, "frequency_cm-1": 22, "speed_km_per_s": 3.5, "lifetime_ps": 46, "percent_of_heat": 1.2}, {"branch": 2, "at": "q = (1/17, 0, 0)", "equivalent_wavevectors": 6, "frequency_cm-1": 16, "speed_km_per_s": 2.1, "lifetime_ps": 110, "percent_of_heat": 1.2}, {"branch": 4, "at": "q = (1/17, 0, 1/5)", "equivalent_wavevectors": 6, "frequency_cm-1": 45, "speed_km_per_s": 3.7, "lifetime_ps": 35, "percent_of_heat": 1.0}], "heat_capacity_weighted_anharmonic_linewidth_percent_of_frequency": 1.3, "cubic_forces_at_classical_thermal_displacements_percent_of_harmonic": 22, "four_phonon_percent_of_heat_carrying_phonons_scattering": 15, "tunnelling_percent_of_conductivity": 1}, "structure": {"cell": {"a": 3.299, "c": 10.877}, "sites": [["Cd", "1a", 0, 0, 0], ["Zn", "1a", 0, 0, 0.4951], ["Zn", "1b", "1/3", "2/3", 0.2587], ["Zn", "1b", "1/3", "2/3", 0.7311], ["O", "1a", 0, 0, 0.2029], ["O", "1a", 0, 0, 0.6755], ["O", "1b", "1/3", "2/3", 0.4393], ["O", "1b", "1/3", "2/3", 0.9098]], "relaxed_in": "r²SCAN", "starting_structure": "a calculated one from the Materials Project"}, "ground_state": {"method": "r²SCAN", "program": "dft", "energy_above_hull_meV_per_atom": 56, "magnetic_order": "none"}, "notes_on_the_results": {"notes": ["The conductivity would be 21% higher without four-phonon scattering, and 4% lower in the relaxation-time approximation.", "Our own correction for the longest sound waves, which phono3py's mesh samples poorly, gives 7% of the conductivity.", "By the fitted force constants, the lowest optical mode at Γ is 44 cm⁻¹, moving the atoms mostly perpendicular to c, with 50% of its kinetic energy on Cd, 36% on Zn (24% on Zn2 and 12% on Zn1) and 14% on O; and the lowest mode of the waves that double the cell, at A, is 23 cm⁻¹, moving the atoms mostly perpendicular to c, with 49% of its kinetic energy on Zn (22% on Zn3 and 18% on Zn1), 35% on Cd and 16% on O. Under 40 cm⁻¹ the fit can be off by tens of cm⁻¹, and can hide a weak instability.", "A separate calculation of its harmonic spectrum, by frozen waves, found no imaginary mode at its own wavevectors.", "The remaining notes are on the crystal's structure and ground state.", "Another structure of this formula, one from Alexandria in space group Pmn2_1, lies 31 meV per atom below the crystal."]}, "run_times": {"this_property": ["Drawing of randomly displaced supercells: 1 s on 4 vCPUs (AMD EPYC).", "r²SCAN single point, 147 runs: from 7 s (24 atoms, 20 k-points) to 66 s (32 atoms, 18 k-points) on 4 vCPUs, summing to 56 min.", "r²SCAN single point, 27 runs (40 atoms, 20 k-points): 7 to 25 s each on 16 vCPUs, summing to 4.3 min.", "r²SCAN DFPT permittivity and Born charges with their ground state (8 atoms, 484 k-points, 2,800-point k-mesh for the density and further k-points of its own for the field's response): 4.9 min on 4 vCPUs (AMD EPYC 9R45).", "phono3py and FourPhonon, phonon Boltzmann transport with three-phonon scattering and randomly sampled four-phonon processes, after a fit of force constants to given forces (8 atoms, 1,445 three-phonon q-points): 6.8 min on 16 vCPUs (AMD EPYC).", "Together these used 7.0 vCPU-hours."]}}